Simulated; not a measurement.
{"formula": "MnSc2SnO6", "space_group": "R3", "property": "band gap and magnetic moments under pressure", "method": {"name": "r²SCAN+U (U = 1.7 eV on Mn), from cells of slightly less and more volume with the shape and atoms relaxed, at 0 K", "program": "dft", "known_error": "In our tests of r²SCAN on nine mostly stiff crystals without moments, the gap's dE/d ln V was on average 1.0 eV from the measured one and its dE/dP 7 meV per GPa, though a soft crystal's error per GPa can be many times that, and those tests say nothing of a magnet's slopes."}, "notes": ["The slopes leave out spin–orbit coupling, which can change them.", "The remaining notes are on the crystal's structure and ground state.", "In our tests on oxides of divalent Mn or Ni, the gap in r²SCAN with a U was mostly too narrow, by up to 1.8 eV.", "r²SCAN+U can choose the wrong magnetic order, or give one to a crystal that really has none."], "caution": "Some of these results are doubtful; see the notes after them.", "structure": {"cell": {"a": 5.352, "c": 14.373}, "sites": [["Mn", "3a", 0, 0, 0], ["Sc", "3a", 0, 0, 0.2164], ["Sc", "3a", 0, 0, 0.7188], ["Sn", "3a", 0, 0, 0.5111], ["O", "9b", 0.0044, 0.3122, 0.1152], ["O", "9b", 0.0486, 0.6811, 0.2781]], "relaxed_in": "r²SCAN+U (U = 1.7 eV on Mn)", "starting_structure": "a calculated one from the Alexandria database"}, "values": {"gap_slope_with_pressure_meV_per_GPa": -2.2, "gap_slope_with_log_volume_eV": 0.39, "least_direct_gap_slope_with_log_volume_eV": 0.39, "log_moment_slope_with_log_volume": 0.04, "hydrostatic_bulk_modulus_GPa": 173}, "ground_state": {"method": "r²SCAN+U", "program": "dft", "energy_above_hull_meV_per_atom": 35, "band_gap_eV": 2.72, "band_gap_with_spin_orbit_eV": 2.72, "magnetic_order": "antiferromagnetic"}, "notes_on_the_results": {"notes": ["With 2% less and more volume (steps of 0.02 in ln V), and the shape and atoms relaxed, in the same magnetic order, the pressure changes by +3.61 and −3.32 GPa, which is a bulk modulus of 173 GPa. Each 1% of volume changes a by 0.27% and c by 0.46%.", "The r²SCAN+U gap changes by −8 meV when squeezed and by +7 meV when stretched, so dE/d ln V is 0.39 eV and dE/dP is −2.2 meV per GPa.", "The gap stays direct, so the least direct gap has nearly the same slope.", "The integral of the spin density's size, which is 0.50 μB per atom, changes by −0.09% when squeezed and by +0.08% when stretched, so d ln m/d ln V is 0.04.", "A slope of under 1 eV in the volume is within the method's error, so even its sign is unsure."]}, "run_times": {"this_property": ["r²SCAN+U relaxation in a fixed cell, 9 runs (20 atoms, 168 k-points, spin-polarised): from 71 s (2 steps) to 2.1 min (4 steps) on 16 vCPUs (AMD EPYC), summing to 15 min.", "r²SCAN+U single point with band energies, 3 runs (20 atoms, 168 k-points, spin-polarised): from 43 s (bands at 64 k-points) to 56 s (bands at 82 k-points) on 16 vCPUs (AMD EPYC), summing to 2.4 min.", "Together these used 4.6 vCPU-hours."]}}